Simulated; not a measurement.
{"formula": "SrCaMo2O8", "space_group": "I-4m2", "property": "effective masses", "method": {"name": "r²SCAN without spin–orbit coupling or phonons, as the bare bands' conductivity masses, averaged over each edge's carriers at 300 K", "program": "The DFT code and BoltzTraP2 26.3.1", "known_error": "We have no test on bands as narrow as its holes', whose masses depend strongly on the functional, and whose real carriers often hop as small polarons, while in our tests the electrons' masses of 12 semiconductors were 8% off HSE06's."}, "notes": ["A carrier's mass is the harmonic mean over directions.", "The distance to the next band is the least at one k-point, among the states within 0.1 eV of the edge.", "The remaining notes are on the crystal's structure and ground state.", "In a wide-gap oxide of Ti, V, Nb, Ta, Mo or W, the gap in r²SCAN is typically 0 to 15% below the measured edge of absorption, by our tests."], "structure": {"cell": {"a": 7.53, "c": 6.707}, "sites": [["Sr", "2a", 0, 0, 0], ["Ca", "2c", 0, 0.5, 0.25], ["Mo", "2b", 0, 0, 0.5], ["Mo", "2d", 0, 0.5, 0.75], ["O", "8i", 0.187, 0, 0.6598], ["O", "8i", 0.3184, 0, 0.084]], "relaxed_in": "r²SCAN", "starting_structure": "a calculated one from the Alexandria database"}, "values": {"electron_mass_mₑ": 1.3, "electron_masses_by_direction_mₑ": {"in the ab plane": 1.4, "along c": 1.2}, "electron_density_of_states_mass_mₑ": 1.3, "effective_density_of_conduction_states_at_300_K_per_cm3": 3.5e+19, "conduction_bottom_at": "Γ", "distance_to_the_next_conduction_band_eV": 0.52, "hole_mass_mₑ": 6.3, "hole_masses_by_direction_mₑ": {"in the ab plane": 5.4, "along c": 9.3}, "hole_density_of_states_mass_mₑ": 11, "effective_density_of_valence_states_at_300_K_per_cm3": 9.6e+20, "valence_top_at": "Γ", "distance_to_the_next_valence_band_eV": 0.0}, "ground_state": {"method": "r²SCAN", "program": "dft", "energy_above_hull_meV_per_atom": 51, "magnetic_order": "none"}, "run_times": {"this_property": ["r²SCAN single point with band energies (12 atoms, 45 k-points, bands at 36 k-points): 15 s on 4 vCPUs (AMD EPYC).", "r²SCAN single point with band energies, 4 runs (12 atoms, 45 k-points): from 19 s to 27 s (both of those: bands at 320 k-points) on 16 vCPUs (AMD EPYC), summing to 93 s.", "BoltzTraP2, band interpolation and Boltzmann transport (12 atoms, 7 bands, 444 irreducible k-points): 6 s on 4 vCPUs (Intel Xeon).", "Together these used 26 vCPU-minutes."]}}